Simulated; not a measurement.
{"formula": "SnTa3S6", "space_group": "P6_3/mcm", "property": "barrier to an atom's migration", "of": {"atom": "S", "mechanism": "vacancy", "path": "the easiest"}, "method": {"name": "r²SCAN in a supercell, on paths from nudged elastic bands in the learned potential PET-MAD", "program": "The DFT code, with UPET 0.3.1 and ASE 3.30 for the paths", "known_error": ""}, "notes": ["The barrier is the least energy, above the lowest form of one isolated vacancy, at which the hops that were found join into an endless path. The energy to make the vacancy, its binding to other defects, and zero-point motion are left out.", "The supercell has 60 atoms and repeats every 10.0 Å, with the crystal's lattice held. The vacancy is neutral, since the crystal is a metal.", "The potential's own figures and the size corrections come from structures that the learned potential PET-MAD relaxed and DFT didn't. The potential was trained on r²SCAN.", "Each energy has its own size correction, for the strain between the defect and its periodic copies, which the potential finds in a cell of 240 atoms.", "The search follows a limited number of forms and hops, and can miss a lower path.", "Fixed settings of the search for hops, unless a run says otherwise: BFGS relaxes the defect's forms to 0.015 eV/Å or for 150 steps, whichever comes first. Each hop is first relaxed halfway along, in up to 5 of the roomiest ways past the atoms in between. Only hops that may bear on a barrier, and a few more, get a band, by one of those ways. Another way gets one only if its middle lies below that band's top, so a lower way can be missed. A band starts with 5 to 9 images between its ends, and has springs of 1 eV/Å² and the improved tangent. FIRE moves it to 0.3 eV/Å or for 25 steps, and then, with its top image climbing and looser limits for the others, to 0.04 eV/Å or for 80 steps. A band that passes a resting place is split there. A top image that hasn't settled is then moved on its own, by BFGS. A hop is given up if its ends relax to other places, if over 0.12 eV/Å is left on its top image, or if an atom jumps over 2.2 Å between images. In a larger cell BFGS relaxes each form and saddle to 0.01 eV/Å or for 110 steps, with a saddle kept from moving along its unstable mode, or along its band if none is found. It counts as lost there if its fastest atom's distance to one of its 4 nearest neighbours changes by over 0.3 Å. Any band still running 120 minutes into the search is stopped, and so is any relaxation at 180 minutes.", "Fixed settings of the denser bands in PET-MAD: up to 12 hops that still have no saddle, and may decide the easiest path or the barrier that was asked for, get such bands from two starts, and keep the lower. Those have 7 to 35 images between their ends, whatever number the run has set, and springs of 5 eV/Å². FIRE moves them whole for up to 250 steps, and only then do their top images climb, by BFGS. They are given up 220 minutes into the search, and in this potential the search's other two limits on time are 180 minutes longer than usual.", "Fixed settings of DFT's correction of a hop: it takes up to 10 quasi-Newton steps, which start from the potential's force constants and move no atom over 0.2 Å. They end once the next is predicted to change the energy by under 0.02 eV, or 0.06 after the last that is allowed, and that change is added. A saddle whose first forces reach 0.15 eV/Å (rms) is also tested by a step off it, if any step is left.", "The values leave out spin–orbit coupling."], "structure": {"cell": {"a": 5.791, "c": 14.584}, "sites": [["Sn", "2b", 0, 0, 0], ["Ta", "2a", 0, 0, 0.25], ["Ta", "4c", "1/3", "2/3", 0.25], ["S", "12k", 0.3351, 0, 0.1436]], "relaxed_in": "r²SCAN", "starting_structure": "a calculated one from the Materials Project"}, "values": {"barrier_eV": 1.96, "path_crosses_the_crystal": "in the ab plane", "hops_calculated_in_DFT": [{"between": "two S sites", "length_Å": 3.33, "direction": "along ⟨1 −1 0⟩", "saddle_above_the_lowest_form_eV": 1.96}], "neighbours_of_the_moving_atom": {"at_the_limiting_saddle": "1 Ta at 2.30 Å, 2 more Ta at 2.78 Å and 1 Sn at 3.18 Å", "nearest_other_atom_there": "S at 2.77 Å", "nearest_Ta_there_had_they_not_moved": "2.13 Å", "nearest_Ta_when_it_is_on_its_lattice_site": "3 at 2.48 Å"}, "size_correction_in_the_barrier_eV": 0.05, "by_the_learned_potential_alone": {"barrier_eV": 2.23, "energies_along_the_limiting_hop_without_size_correction_eV": [0.0, 0.06, 0.23, 0.32, 1.74, 2.19, 0.65, 0.16, 0.01], "limiting_hop_bows_by_Å": 0.4}}, "ground_state": {"method": "r²SCAN", "program": "dft", "energy_above_hull_meV_per_atom": 0, "magnetic_order": "none"}, "notes_on_the_results": {"notes": ["As the potential relaxes it, without DFT, the vacancy is on a single site (1 atom of Sn has moved 1.9 Å).", "On the potential's vacancy and saddle, r²SCAN found forces of 0.19 eV/Å (rms). Relaxing them in r²SCAN moved atoms by up to 0.60 Å. That took 3 steps for the vacancy and 4 steps for the saddle.", "Of 9 candidate hops, the potential has a finished band for 5. The search dropped 2 of the 9 beforehand, for lying over about 5 eV halfway or for sliding to another resting place. With no correction for the cell's size, it has the limiting hop's top at 2.19 eV. The lowest hops that this calculation left to the potential are one of 3.10 Å along c, with its top at 1.50 eV; one of 4.60 Å along ⟨101⟩, at 4.04 eV; one of 4.62 Å, at 4.68 eV. Those with no finished band include one of 3.36 Å along ⟨1 −1 0⟩, whose roughly relaxed middle lies at 2.34 eV.", "Joining hops into one network in all three directions takes 4.03 eV, by a calculation that rests partly on structures which only the potential relaxed.", "In the supercell the potential has 2.19 eV for the saddle that limits its own easiest path, and on the same structures, with no atom moved, a second potential, PET-OMat, has 2.11 eV."]}, "run_times": {"this_property": ["The learned potential PET-MAD, relaxations and nudged elastic bands for a vacancy's hops, then single points of the smaller cell in PET-OMat (59 atoms, at least 5 paths, minima and saddles relaxed again with 239 atoms): 7.1 min on 16 vCPUs (Intel Xeon).", "The learned potential PET-MAD, finite-difference Hessian to precondition DFT's steps, 2 runs (59 atoms): 33 to 42 s each on 4 vCPUs.", "r²SCAN single point, 10 runs (59 atoms, 48 k-points): 72 s to 3.2 min each on 16 vCPUs, summing to 20 min.", "Together these used 7.4 vCPU-hours."]}}